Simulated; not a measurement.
{"formula": "Cu3Sn", "space_group": "Pmmn", "property": "lattice thermal conductivity", "of": {"temperature_K": 600}, "method": {"name": "the phonons' Boltzmann equation with three-phonon, four-phonon and isotope scattering but none by electrons, and wave-like tunnelling between branches, on forces from r²SCAN", "program": "The DFT code, phono3py 4.13 and FourPhonon 1.3, with our own scripts for the force constants", "known_error": "In our tests near 300 K, some in PBEsol, crystals that were too anharmonic for this method or had imaginary modes came out at 0.3 to 4 times the measured value."}, "notes": ["In r²SCAN the crystal has no gap, or one of under 0.1 eV. Heat that electrons carry, which is most of a good metal's, is left out, and so is their scattering of phonons. In our test, InAs, InSb and black phosphorus, whose calculated gaps are under 0.1 eV, came within 13% of their measured conductivities. Cu, TiC and θ-TaN came within 15% of the lattice's part in published calculations that have that scattering, but W was 4 times as high. Al was about 2 to 3.5 times as high as published even without it. TiN, HfN, TaC and NbC, which were checked for their high values, were 4 to 9 times as high as published lattice parts.", "The supercells' electrons are smeared by 0.2 eV, which weakens any anomaly that comes from the Fermi surface.", "Wavevectors q are in the reciprocal axes of the conventional cell.", "The values leave out spin–orbit coupling.", "The remaining notes are on the crystal's structure and ground state.", "r²SCAN puts grey tin, the reference for Sn, about 0.1 eV per atom too far below white tin, the metal (against the real difference in Mehl et al., arXiv:2010.07168). So a metal's formation energy can be about 0.1 eV too high for each Sn atom, as our fit to measured intermetallics also finds, with a wide scatter. That changes its energy above the hull only where elemental Sn is a competing phase."], "caution": "Some of these results are doubtful; see the notes after them.", "values": {"conductivity_W_per_m_K": null}, "structure": {"origin_choice": 2, "cell": {"a": 4.288, "b": 5.46, "c": 4.792}, "sites": [["Cu", "2a", 0.25, 0.25, 0.201], ["Cu", "4e", 0.25, 0.503, 0.6553], ["Sn", "2b", 0.25, 0.75, 0.1578]], "relaxed_in": "r²SCAN", "starting_structure": "a calculated one from the Materials Project"}, "ground_state": {"method": "r²SCAN", "program": "dft", "energy_above_hull_meV_per_atom": 32, "magnetic_order": "none"}, "notes_on_the_results": {"notes": ["The conductivity isn't settled, since in displacements as large as thermal motion's at 600 K the cubic forces are 33.8% of the harmonic ones, and we trust force constants of the lattice at rest only up to 30%. The fitted force constants give no imaginary phonon.", "Its phonons' widths are on average 11.2% of their frequencies, where we trust this perturbation theory only up to 8%. The solution itself came to 1.05 W/(m K), as a mean over directions. That and the figures below may be far off, and count as no values. In our tests, crystals that were too anharmonic mostly came out at 0.4 to 0.9 times their measured conductivities, but CuI at 4 times. The force constants were fitted to the forces in 140 randomly displaced supercells, without the long-range forces of Born charges, which need a gap.", "By direction, the solution came to 1.30 W/(m K) along a, 0.98 along b and 0.87 along c.", "The heat capacity is 2.93 MJ/(m³ K). In displacements as large as classical thermal motion's, the cubic forces are 34% of the harmonic ones. The strongest bonds set that figure, which says little of a loosely held atom. Over all the modes, most of which carry little heat, the phonons' widths are on average 11.2% of their frequencies. Four-phonon collisions make 22% of the scattering of those that carry the heat.", "Half of the heat is carried by phonons below 53 cm⁻¹, and nine tenths below 151, in a spectrum that reaches 218. Half is carried by free paths of over 3.3 nm, in modes that hold 1.1% of the heat capacity. Half is carried by phonons that are faster than 1.9 km/s, and half by those that live longer than 1.5 ps. These medians follow whichever modes still carry the heat, so more scattering can raise them.", "By frequency, in steps of 20 cm⁻¹ from zero, the shares of the heat are 11, 23, 21, 12, 7, 6, 6, 7 and 4%, with 2% above 180. By branch, counted from the lowest at each wavevector, the first 6 carry 17, 21, 28, 4, 2 and 2%, and the other 18 together 26%.", "These are the 8 modes with the largest shares of the heat on this mesh of 1,287 wavevectors, each with its number of equivalent wavevectors, its frequency, speed and lifetime, and their joint share: branch 3 at q = (1/13, 0, 0), ×2, 28 cm⁻¹, 4.6 km/s, 11 ps, 3.2%; branch 3 at q = (1/13, 1/9, 1/11), ×8, 48 cm⁻¹, 4.2 km/s, 3.4 ps, 2.9%; branch 3 at q = (1/13, 0, 1/11), ×4, 40 cm⁻¹, 4.5 km/s, 5.5 ps, 2.8%; branch 3 at q = (1/13, 1/9, 0), ×4, 41 cm⁻¹, 4.4 km/s, 5.1 ps, 2.7%; branch 3 at q = (0, 1/9, 0), ×2, 29 cm⁻¹, 4.2 km/s, 7.0 ps, 2.1%; branch 3 at q = (0, 0, 1/11), ×2, 26 cm⁻¹, 3.9 km/s, 8.4 ps, 2.0%; branch 3 at q = (0, 1/9, 1/11), ×4, 38 cm⁻¹, 4.0 km/s, 4.6 ps, 1.9%; branch 2 at q = (1/13, 0, 0), ×2, 15 cm⁻¹, 2.5 km/s, 18 ps, 1.6%. The modes nearest Γ also stand for the longer waves that the mesh misses, so their shares, and those of the lowest frequencies, depend on the mesh. The four-phonon rates are sampled at random, so the lifetime and share of a mode that is scattered mostly that way can be far off.", "It would be 22% higher without four-phonon scattering, the same with one isotope of each element, and the same by relaxation times, which treat every collision as resisting the flow. Tunnelling between modes gives 34% of it, or 0.35 W/(m K), which is left out of the shares of the heat above. Tunnelling isn't calculated again for any figure in grains, with one isotope or without four-phonon scattering. Our own correction for the longest sound waves, which phono3py's mesh samples poorly, gives 8% of the conductivity. In grains of 100 nm, whose walls scatter every phonon, it is 0.98 W/(m K), or 93% as much.", "At 600 K its phonons are strongly damped. Heat then also shifts their frequencies, which is left out, and can change the value by a third or more.", "A separate calculation of its harmonic spectrum, by frozen waves, found no imaginary mode at its own wavevectors.", "The remaining notes are on the crystal's structure and ground state.", "Another structure of this formula, one from the Materials Project in space group P6_3/mmc, lies 5 meV per atom below the crystal."]}, "run_times": {"this_property": ["Drawing of randomly displaced supercells: 1 s on 4 vCPUs (Intel Xeon).", "r²SCAN single point, 144 runs: from 10 s (24 atoms, 48 k-points) to 89 s (40 atoms, 50 k-points) on 16 vCPUs, summing to 70 min.", "phono3py and FourPhonon, phonon Boltzmann transport with three-phonon scattering and randomly sampled four-phonon processes, after a fit of force constants to given forces (8 atoms, 1,287 three-phonon q-points): 3.8 min on 16 vCPUs (AMD EPYC).", "Together these used 20 vCPU-hours."]}}